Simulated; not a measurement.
{"formula": "SiC", "space_group": "P3m1", "property": "pair of antisites", "of": {"defect": "C and Si on each other's sites", "charge": 0}, "method": {"name": "r²SCAN supercell, relaxed in a fixed cell", "program": "our DFT code", "known_error": "It wasn't checked against measurement; in our tests larger cells changed it by up to 0.52 eV, and may change it by more where the two atoms aren't neighbours or leave their sites."}, "notes": ["Two nearby atoms of unlike elements, from among C and Si, were exchanged in a supercell of 120 atoms that repeats every 10.7 Å, and all atoms were relaxed in the fixed cell.", "Only the neutral defect was calculated, though in a crystal with a gap a charged one may cost less.", "An element's sites are numbered in the order in which the structure lists them.", "The remaining notes are on the crystal's structure and ground state.", "The gap in r²SCAN is typically 20 to 30% too narrow, by our tests."], "caution": "The crystal's structure or ground state is in some doubt; see the notes after the results.", "structure": {"cell": {"a": 3.078, "c": 12.593}, "sites": [["Si", "1a", 0, 0, 0], ["Si", "1a", 0, 0, 0.4005], ["Si", "1b", "1/3", "2/3", 0.2001], ["Si", "1b", "1/3", "2/3", 0.6005], ["Si", "1c", "2/3", "1/3", 0.8003], ["C", "1a", 0, 0, 0.15], ["C", "1a", 0, 0, 0.5509], ["C", "1b", "1/3", "2/3", 0.3505], ["C", "1b", "1/3", "2/3", 0.7505], ["C", "1c", "2/3", "1/3", 0.9503]], "relaxed_in": "r²SCAN", "starting_structure": "a calculated one from the Materials Project"}, "values": {"energy_to_exchange_two_nearby_atoms_eV": 5.92}, "ground_state": {"method": "r²SCAN", "program": "our DFT code", "energy_above_hull_meV_per_atom": 0, "magnetic_order": "none"}, "notes_on_the_results": {"notes": ["The cheapest pair is C3–Si2 (1.89 Å), whose exchange takes 5.92 eV.", "The mean distance to the atoms that were nearest to each site goes from 1.89 to 2.11 Å with Si on C3's site (1 C and 3 Si, which end at 1.85 to 2.20 Å) and from 1.89 to 1.71 Å with C on Si2's site (3 C and 1 Si, which end at 1.65 to 1.85 Å).", "The crystal's gap in r²SCAN is 2.11 eV, and the swap leaves no level deep in it, and no free electrons or holes. Its filled levels lie up to about 0.2 eV above the valence band.", "A learned potential (PET-OMat) gave DFT its first guesses, and found no other low minimum by pushing the atoms around this pair, leaving aside any in which it goes back. Also relaxed: C2–Si4 (1.88 Å), at the same energy; C5–Si1 (1.88 Å), 0.06 eV higher; C4–Si5 (1.88 Å), 0.07 eV higher; C1–Si3 (1.89 Å), 0.07 eV higher; C1–Si1 (1.89 Å), 0.08 eV higher; C5–Si5 (1.89 Å), 0.12 eV higher; C4–Si4 (1.89 Å), 0.15 eV higher; C3–Si3 (1.89 Å), 0.19 eV higher; C2–Si2 (1.89 Å), 0.24 eV higher. Further pairs were relaxed only with that potential, which puts C3–Si1 (4.76 Å), C1–Si5 (4.75 Å), C1–Si4 (6.70 Å) and 17 more higher, though it can misrank them. The relaxation kept any symmetry that the pair has, which may be all that stops its atoms from going back.", "The remaining notes are on the crystal's structure and ground state.", "Another structure of this formula is level with the crystal within the error of its estimate. The estimate rests on a stored DFT result in VASP's r²SCAN, shifted by a fit to the scale of our DFT code's r²SCAN. Only the shift depends on a structure that a learned potential relaxed."]}, "run_times": {"this_property": ["The learned potential PET-OMat, relaxations of a supercell with an antisite pair (120 atoms, 30 defect positions): 1.7 min on 16 vCPUs (AMD EPYC).", "Our DFT code, r²SCAN relaxation in a fixed cell, 11 runs (120 atoms, 2×2×2 k-mesh): from 19 s (5 steps) to 29 s (4 steps) on 16 vCPUs (AMD EPYC), summing to 4.6 min.", "Our DFT code, r²SCAN single point, 27 runs (120 atoms): from 26 s (2×2×2 k-mesh, spin-polarised) to 78 s (3×3×3 k-mesh) on 16 vCPUs (AMD EPYC), summing to 19 min.", "Our DFT code, r²SCAN single point, 2 runs (10 atoms): 6 s (96 k-points) and 8 s (324 k-points) on 4 vCPUs (AMD EPYC).", "Together these used 6.7 vCPU-hours.", "Its runs, timed or not, include those on the perfect crystal."]}}